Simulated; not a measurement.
{"formula": "Y2Se3", "space_group": "P2_1/m", "property": "Bader charges", "method": {"name": "r²SCAN+rVV10, with Bader's analysis of the density", "program": "our DFT code", "known_error": "In our tests on over 100 crystals, our DFT code's and VASP's mean charges of an element differed by 0.01 e in the median, and by about 0.3 e at most, in perchlorates, where our DFT code's match a calculation with all the electrons."}, "notes": ["Sites are numbered by element in the order of the structure's list, and are given only where an element's atoms differ by 0.05 e or more.", "A Bader charge is not an oxidation state: in a salt it's usually smaller, and in an alloy it also counts how the atoms share the space.", "Our own script averages the atoms' charges, and gives any maximum of the density on a bond between two like atoms of a non-metal or metalloid to those atoms.", "The remaining notes are on the crystal's structure and ground state.", "The gap in r²SCAN+rVV10 is typically 20 to 30% too narrow, by our tests."], "caution": "The crystal's structure or ground state is in some doubt; see the notes after the results.", "values": {"mean_charges_e": {"Y": 1.95, "Se": -1.3}, "charges_of_unlike_sites_e": {"Se1": -1.3, "Se2": -1.23, "Se3": -1.38}, "mean_basin_volumes_Å3": {"Y": 15.4, "Se": 37.8}}, "structure": {"cell": {"a": 7.103, "b": 4.117, "c": 10.027, "beta": 99.83}, "sites": [["Y", "2e", 0.1537, 0.25, 0.142], ["Y", "2e", 0.2672, 0.25, 0.5312], ["Se", "2e", 0.5161, 0.25, 0.3311], ["Se", "2e", 0.7693, 0.25, 0.0212], ["Se", "2e", 0.9324, 0.25, 0.651]], "relaxed_in": "r²SCAN+rVV10", "starting_structure": "a calculated one from the Alexandria database"}, "ground_state": {"method": "r²SCAN+rVV10", "program": "our DFT code", "energy_above_hull_meV_per_atom": 60, "magnetic_order": "none"}, "notes_on_the_results": {"notes": ["The remaining notes are on the crystal's structure and ground state.", "The crystal lies 60 meV per atom above another structure of this formula, one from the Materials Project in space group Fddd."]}, "run_times": {"this_property": ["Our DFT code, r²SCAN+rVV10 single point with Bader charges (10 atoms, 144 k-points): 17 s on 16 vCPUs (Intel Xeon)."]}}